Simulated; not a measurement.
{"series": "H2O2* → 2 OH*, on the clean faces of conductors", "what_changes": "the face", "about": "These values are gathered from the members' own records, and the series may have further members that aren't given here. A pair of members is compared in the methods that have both. The methods disagree on it if two put it in opposite orders, each by more than any stated margin, and it's otherwise too close to tell if one is within that margin. Signs are counted likewise. A percentage is null where the mean size is within the margin. Agreement between methods doesn't show that they're right.", "quantities": [{"quantity": "the reaction's energy, in eV", "methods_and_checks": ["Plane-wave PAW DFT. rev-vdW-DF2 made the structures and vibrations, from starts that learned potentials proposed, and r²SCAN+rVV10, optB88-vdW and RPBE are single points on those structures. optB88-vdW is close kin to rev-vdW-DF2, so their agreement shows little, and RPBE has no dispersion, so it binds large fragments too weakly. A star marks what is adsorbed. Each fragment is alone in its cell on a clean face, where a film that grows is crowded and rough. Energies are electronic, with no zero-point energy unless they say so. Against 9 binding energies of H, O and small molecules on Ru, Rh and Ir, derived from measurements, the mean absolute error was 0.33 eV (29% of the mean size) in rev-vdW-DF2, 0.49 (43%) in r²SCAN+rVV10, 0.33 (29%) in optB88-vdW and 0.29 (25%) in RPBE. In rev-vdW-DF2, all of them were too strong. RPBE's error is mostly that of NH₃ and two alkanes, which it binds too weakly or not at all. In rev-vdW-DF2, 7 differences between them of over 0.2 eV (0.61 on average) were 25% off, and 100% had the right sign. So rev-vdW-DF2 missed our pass mark (0.2 eV and 25%, with differences under 50% off and 85% right in sign). Trends between faces are barely tested. No measured case had a halogen, a precursor or a large ligand, or was on Mo or a compound."], "members": [{"member": "Co(0001)", "rev-vdW-DF2": -4.02, "r²SCAN+rVV10": -4.69, "optB88-vdW": -4.03, "RPBE": -3.54}, {"member": "Cu(111)", "rev-vdW-DF2": -3.24, "r²SCAN+rVV10": -3.82, "optB88-vdW": -3.26, "RPBE": -2.69}, {"member": "Ir(111)", "rev-vdW-DF2": -2.38, "r²SCAN+rVV10": -2.59, "optB88-vdW": -2.38, "RPBE": -2.07}, {"member": "Ni(111)", "rev-vdW-DF2": -3.62, "r²SCAN+rVV10": -4.35, "optB88-vdW": -3.63, "RPBE": -3.12}, {"member": "Pt(111)", "rev-vdW-DF2": -1.65, "r²SCAN+rVV10": -1.94, "optB88-vdW": -1.61, "RPBE": -1.28}, {"member": "Rh(111)", "rev-vdW-DF2": -2.84, "r²SCAN+rVV10": -3.21, "optB88-vdW": -2.83, "RPBE": -2.35}], "agreement": {"margin": 0.05, "all methods but RPBE": {"on_each_member's_sign": {"agree": 6, "disagree": 0}, "on_each_pair's_order": {"agree": 15, "disagree": 0}}, "all methods": {"on_each_member's_sign": {"agree": 6, "disagree": 0}, "on_each_pair's_order": {"agree": 15, "disagree": 0}}, "r²SCAN+rVV10 against rev-vdW-DF2": {"on_each_member's_sign": {"agree": 6, "disagree": 0}, "on_each_pair's_order": {"agree": 15, "disagree": 0}, "mean_difference": -0.475, "mean_absolute_difference_as_percent_of_the_mean_size": 16.1, "mean_absolute_difference_in_changes_between_members_as_percent_of_their_mean_size": 24.7}, "optB88-vdW against rev-vdW-DF2": {"on_each_member's_sign": {"agree": 6, "disagree": 0}, "on_each_pair's_order": {"agree": 15, "disagree": 0}, "mean_difference": 0.00167, "mean_absolute_difference_as_percent_of_the_mean_size": 0.5, "mean_absolute_difference_in_changes_between_members_as_percent_of_their_mean_size": 2.3}, "RPBE against rev-vdW-DF2": {"on_each_member's_sign": {"agree": 6, "disagree": 0}, "on_each_pair's_order": {"agree": 15, "disagree": 0}, "mean_difference": 0.45, "mean_absolute_difference_as_percent_of_the_mean_size": 15.2, "mean_absolute_difference_in_changes_between_members_as_percent_of_their_mean_size": 10.0}}}, {"quantity": "the barrier, as the rise from the reactants to the highest of them, the top and the products, in eV", "methods_and_checks": ["Plane-wave PAW DFT. rev-vdW-DF2 made the structures and vibrations, from starts that learned potentials proposed, and r²SCAN+rVV10, optB88-vdW and RPBE are single points on those structures. optB88-vdW is close kin to rev-vdW-DF2, so their agreement shows little, and RPBE has no dispersion, so it binds large fragments too weakly. A star marks what is adsorbed. Each fragment is alone in its cell on a clean face, where a film that grows is crowded and rough. Energies are electronic, with no zero-point energy unless they say so. Against 15 barriers of small molecules on Ru, Rh, Ir and NiAl, derived from measurements (three are those of functionals that match molecular beams, one of them RPBE), the mean absolute error was 0.41 eV (46% of the mean size) in rev-vdW-DF2, 0.50 (55%) in r²SCAN+rVV10, 0.35 (39%) in optB88-vdW and 0.16 (18%) in RPBE. On average rev-vdW-DF2 put the 7 from the gas 0.56 eV (77%) too low, the 5 splittings on the surface 0.29 eV (31%) too low and the 3 recombinations 0.28 eV (22%) too high. In rev-vdW-DF2, 29 differences between them of over 0.2 eV (0.87 on average) were 58% off, and 86% had the right sign. So rev-vdW-DF2 missed our pass mark (0.2 eV and 25%, with differences under 50% off and 85% right in sign). RPBE met it. Trends between faces are barely tested. No measured case had a halogen, a precursor or a large ligand, or was on Mo or a silicide."], "members": [{"member": "Co(0001)", "note": "On the lowest proposed path DFT couldn't converge this step's saddle, so the barrier is only an estimate, which may be too high or too low.", "rev-vdW-DF2": 0.09, "r²SCAN+rVV10": 0.17, "optB88-vdW": 0.07, "RPBE": 0.14}, {"member": "Cu(111)", "rev-vdW-DF2": 0.08, "r²SCAN+rVV10": 0.05, "optB88-vdW": 0.07, "RPBE": 0.2}, {"member": "Ir(111)", "rev-vdW-DF2": 0.07, "r²SCAN+rVV10": 0.11, "optB88-vdW": 0.07, "RPBE": 0.14}, {"member": "Ni(111)", "note": "The saddle's mode hardly changes the reacting O–O distance, so it's mainly another motion, such as a turn, a slide or an approach to the slab.", "rev-vdW-DF2": 0.05, "r²SCAN+rVV10": 0.05, "optB88-vdW": 0.04, "RPBE": 0.09}, {"member": "Pt(111)", "rev-vdW-DF2": 0.14, "r²SCAN+rVV10": 0.14, "optB88-vdW": 0.14, "RPBE": 0.31}, {"member": "Rh(111)", "note": "The saddle's mode hardly changes the reacting O–O distance, so it's mainly another motion, such as a turn, a slide or an approach to the slab.", "rev-vdW-DF2": 0.04, "r²SCAN+rVV10": 0.04, "optB88-vdW": 0.03, "RPBE": 0.1}], "agreement": {"margin": 0.05, "all methods but RPBE": {"on_each_member's_sign": {"agree": 3, "disagree": 0, "too_close_to_tell": 3}, "on_each_pair's_order": {"agree": 3, "disagree": 0, "too_close_to_tell": 12}}, "all methods": {"on_each_member's_sign": {"agree": 3, "disagree": 0, "too_close_to_tell": 3}, "on_each_pair's_order": {"agree": 3, "disagree": 2, "too_close_to_tell": 10}}, "r²SCAN+rVV10 against rev-vdW-DF2": {"on_each_member's_sign": {"agree": 3, "disagree": 0, "too_close_to_tell": 3}, "on_each_pair's_order": {"agree": 3, "disagree": 0, "too_close_to_tell": 12}, "mean_difference": 0.015, "mean_absolute_difference_as_percent_of_the_mean_size": 31.9, "mean_absolute_difference_in_changes_between_members_as_percent_of_their_mean_size": null}, "optB88-vdW against rev-vdW-DF2": {"on_each_member's_sign": {"agree": 4, "disagree": 0, "too_close_to_tell": 2}, "on_each_pair's_order": {"agree": 4, "disagree": 0, "too_close_to_tell": 11}, "mean_difference": -0.00833, "mean_absolute_difference_as_percent_of_the_mean_size": 10.6, "mean_absolute_difference_in_changes_between_members_as_percent_of_their_mean_size": null}, "RPBE against rev-vdW-DF2": {"on_each_member's_sign": {"agree": 4, "disagree": 0, "too_close_to_tell": 2}, "on_each_pair's_order": {"agree": 4, "disagree": 0, "too_close_to_tell": 11}, "mean_difference": 0.085, "mean_absolute_difference_as_percent_of_the_mean_size": 108.5, "mean_absolute_difference_in_changes_between_members_as_percent_of_their_mean_size": null}}}]}